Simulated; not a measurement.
{"formula": "Cs3BeF5", "space_group": "I4/mcm", "property": "elastic stiffness", "method": {"name": "r²SCAN, from the stresses under strains of about 1% with the atoms relaxed, at 0 K", "program": "dft", "known_error": "In our tests of r²SCAN on semiconductors and insulators without moments, the bulk modulus was typically 6% from the measured one (167 crystals), and the shear modulus 4%, mostly too high (57)."}, "notes": ["The constants are the independent ones, in Voigt's notation, with x along a and y in the plane of a and b.", "The first three moduli are a polycrystal's, as Hill's means of Reuss's and Voigt's bounds, and they give the sound speeds and the Debye temperature. The hydrostatic bulk modulus is a single crystal's, in the limit of zero pressure. The minimum conductivity is Cahill's estimate of what vibrations alone would carry in the same solid fully disordered, at high temperature, and isn't the crystal's.", "An elastically stable crystal can still have unstable vibrations.", "The remaining notes are on the crystal's structure and ground state.", "The gap of a halide in r²SCAN is typically 25 to 35% too narrow, by our tests."], "values": {"bulk_modulus_GPa": 27.7, "shear_modulus_GPa": 12.1, "young_modulus_GPa": 31.7, "poisson_ratio": 0.31, "elastically_stable": true, "elastic_constants_GPa": {"C11": 37.0, "C12": 20.9, "C13": 21.4, "C33": 50.3, "C44": 13.1, "C66": 15.6}, "density_g_per_cm3": 4.53, "hydrostatic_bulk_modulus_GPa": 27.4, "bulk_modulus_bounds_GPa": [27.4, 28.0], "shear_modulus_bounds_GPa": [11.8, 12.4], "universal_anisotropy_index": 0.28, "bulk_over_shear_modulus": 2.29, "young_moduli_along_x_y_z_GPa": [22.9, 22.9, 34.5], "linear_compressibilities_along_x_y_z_per_TPa": [14.5, 14.5, 7.56], "longitudinal_sound_speed_km_per_s": 3.11, "transverse_sound_speed_km_per_s": 1.63, "mean_sound_speed_km_per_s": 1.83, "debye_temperature_K": 199, "minimum_lattice_thermal_conductivity_W_per_m_K": 0.47}, "structure": {"cell": {"a": 7.917, "c": 11.77}, "sites": [["Cs", "4a", 0, 0, 0.25], ["Cs", "8h", 0.1804, 0.6804, 0], ["Be", "4b", 0, 0.5, 0.25], ["F", "4c", 0, 0, 0], ["F", "16l", 0.1135, 0.6135, 0.3272]], "relaxed_in": "r²SCAN", "starting_structure": "a calculated one from the Alexandria database"}, "ground_state": {"method": "r²SCAN", "program": "dft", "energy_above_hull_meV_per_atom": 0, "magnetic_order": "none"}, "run_times": {"this_property": ["r²SCAN relaxation in a fixed cell for the elastic constants, 5 runs (18 atoms, 75 k-points): from 7 s (2 steps) to 27 s (5 steps) on 16 vCPUs (Intel Xeon), summing to 88 s."]}}